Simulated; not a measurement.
{"formula": "Zr2TaAl", "space_group": "Pmmm", "property": "Bader charges", "method": {"name": "r²SCAN, with Bader's analysis of the density", "program": "our DFT code", "known_error": "In our tests on over 100 crystals, our DFT code's and VASP's mean charges of an element differed by 0.01 e in the median, and by about 0.3 e at most, in perchlorates, where our DFT code's match a calculation with all the electrons."}, "notes": ["A Bader charge is not an oxidation state: in a salt it's usually smaller, and in an alloy it also counts how the atoms share the space.", "Our own script averages the atoms' charges, and gives any maximum of the density on a bond between two like atoms of a non-metal or metalloid to those atoms.", "Electrons between the atoms, as in an electride, count as an atom's unless the density has a maximum there.", "The values leave out spin–orbit coupling."], "structure": {"cell": {"a": 3.19, "b": 3.774, "c": 6.633}, "sites": [["Zr", "2q", 0, 0, 0.2546], ["Ta", "1f", 0.5, 0.5, 0], ["Al", "1h", 0.5, 0.5, 0.5]], "relaxed_in": "r²SCAN", "starting_structure": "a calculated one from the Alexandria database"}, "values": {"mean_charges_e": {"Zr": 0.9, "Ta": -0.91, "Al": -0.89}, "mean_basin_volumes_Å3": {"Zr": 16.9, "Ta": 24.8, "Al": 21.4}}, "ground_state": {"method": "r²SCAN", "program": "our DFT code", "energy_above_hull_meV_per_atom": 112, "magnetic_order": "none"}, "run_times": {"this_property": ["Our DFT code, r²SCAN single point with Bader charges (4 atoms, 2,520 k-points): 42 s on 4 vCPUs (Intel Xeon)."]}}